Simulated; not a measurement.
{"material": "amorphous SiO₂/largely crystalline HfO₂ with an oxide layer of 75% Tb and 25% Ti", "family": "dipole layers between amorphous silica and largely crystalline hafnia", "design": {"dopant": "Ti", "codopant": "Tb", "share": 75}, "added_cations_1e14_per_cm2": {"Tb": 5.44, "Ti": 1.81}, "method": "Learned potentials made this structure. NEP89 quenched the two films, and PET-MAD relaxed them, and then, with every mass set to 25 u, melted the middle of the stack at 5000 K, held it at 3200 K for 4.5 ps, cooled it to 1400 K in 9 ps and then to 100 K, and relaxed it. r²SCAN in our DFT code at 500 eV (PAW, Γ point, dipole correction) then relaxed it for up to 12 steps, towards 0.12 eV/Å. Atoms tagged 0 stayed where the potentials put them, and those tagged 2 moved as one body. The undoped stacks' and crystalline oxides' values were calculated beforehand in our DFT code, with the same PAW files. A threshold shift is the vacuum step of a blank, which is the same stack with a layer of HfO₂, less this stack's. The learned potential is poor for open 4f shells, so it melted Y in place of Tb, and only the DFT relaxation tells the two apart. There Tb is trivalent, with its 4f electrons held in the core, so their levels are left out of the gap.", "check_against_measurements": "This method missed its check: for six elements, differences between mean shifts were 0.32 V off, where 0.25 was allowed and predicting no change gives 0.44. That supports a large change's direction, and not its size. The other quantities are unchecked. No measured shift was compared for Tb. Measured with Ti alone, in other stacks: about +0.25 V for 1 nm of its oxide (Maeng et al., Applied Physics Letters 96, 082905, 2010).", "limits": "There is no silicon channel, gate metal or fixed charge, and the layer was put at the interface by hand. The potentials have no explicit long-range electrostatics. PET-MAD's energies favour large dipoles more than r²SCAN's do, so it probably exaggerates differences between layers. The slab's free faces can set its gap. The melt's height is fixed by an assumed volume for each oxide, which the added thickness mostly repeats.", "note": "This is one small glass. Its step scatters from glass to glass by 0.6 to 1.2 V, depending on the layer, so only the mean of many is a prediction. A state's shares are as our DFT code divides it among the atoms, and another division would give other shares.", "caution": "Some of these results are doubtful; see the notes after them.", "zero_of_the_shifts": "The blank only adds HfO₂ to HfO₂, which should shift nothing, yet its vacuum step lies 0.26 ± 0.05 V from that of the stack with no layer, for an unknown cause. So the zero of these shifts is unsure by about that much, and those from the blank were mostly more negative than the measured ones. This layer's mean shift is negative from the blank and positive from the stack with no layer, so the calculation doesn't show which way it moves a threshold.", "threshold_shift_of_all_cells_V": {"mean": -0.257, "standard_error": 0.068, "cells": 128, "mean_from_the_stack_with_no_layer": 0.008}, "r2SCAN": {"vacuum_step_hafnia_less_silica_eV": -0.262, "slab_gap_eV": 4.237, "highest_filled_state_shares": {"O": 0.95, "Si": 0.0, "Hf": 0.03, "Ti": 0.01, "Tb": 0.01}, "lowest_empty_state_shares": {"O": 0.23, "Si": 0.0, "Hf": 0.07, "Ti": 0.65, "Tb": 0.04}, "threshold_shift_V": -1.415, "largest_force_left_eV_per_angstrom": 0.048, "dopants": {"Tb": {"effective_coordination_number": 5.33, "oxygen_bond_angstrom": 2.272, "share_of_its_oxygens_on_Si": 0.31, "share_of_its_oxygens_on_Hf": 0.58}, "Ti": {"effective_coordination_number": 4.19, "oxygen_bond_angstrom": 1.855, "share_of_its_oxygens_on_Si": 0.11, "share_of_its_oxygens_on_Hf": 0.44}}, "Si_O_Si_bridges": 43, "oxygens_on_one_Si": 10, "O_O_bonds": 0}, "structure_from_the_learned_potentials": {"cell_angstrom": [10.5, 10.5, 29.0], "elements": "O O O O Si O O Si Si Si O O Si O O O O Si Si O O O O O Si Si O Si O O O O O Si Si Si O Si Si Si Si O O O O O O Si O O O O O O O O O O Si Si Si O O Si O O Si O O O Si O O O Hf O O Hf O O O Hf O O Hf O Hf Hf O O O O Hf Hf Hf O O O Hf Hf O O O O O O O Hf Hf Hf Hf O O Hf Hf O O O O Hf O O Hf Hf O Hf O Hf O O O Hf O O O O O O Hf O O O O O O O O Ti O Tb Tb O Ti O O O O Tb O Tb Tb O O O Tb", "tags": "010010111110011101101110100110101000000001110010011010100001000001101110212112121222212221121112211222222211111112221111121121121212121222221211111111111111111111111", "positions_angstrom": [[6.782, 2.084, 7.376], [8.767, 8.751, 10.752], [2.41, 1.189, 8.174], [6.141, 0.869, 5.137], [1.906, 4.705, 11.908], [6.708, 7.78, 6.405], [5.262, 7.681, 11.837], [10.23, 1.03, 11.389], [10.275, 5.105, 9.658], [4.412, 8.071, 13.203], [10.117, 2.494, 12.04], [4.824, 8.987, 5.258], [7.979, 6.825, 6.823], [5.204, 2.335, 11.896], [4.767, 6.159, 9.66], [0.964, 4.501, 10.559], [10.348, 5.186, 8.058], [2.352, 0.5, 9.642], [8.55, 7.438, 9.792], [9.706, 1.882, 7.779], [1.138, 0.776, 10.656], [5.339, 9.002, 14.152], [9.975, 6.648, 10.126], [5.014, 4.557, 7.574], [6.517, 1.496, 11.357], [10.426, 5.354, 6.443], [1.465, 5.712, 5.991], [8.966, 3.594, 11.638], [2.136, 9.366, 9.294], [2.702, 5.34, 8.269], [9.042, 4.167, 10.122], [10.083, 3.88, 5.886], [7.594, 2.704, 11.564], [9.359, 0.531, 8.613], [7.016, 2.098, 5.764], [4.957, 0.007, 5.865], [5.346, 5.989, 5.315], [6.513, 0.741, 8.233], [1.21, 9.049, 7.897], [5.143, 7.518, 5.925], [9.977, 2.309, 6.232], [7.216, 6.722, 10.296], [9.929, 10.344, 12.439], [1.196, 4.815, 13.364], [9.336, 6.486, 5.948], [7.905, 10.429, 8.252], [3.571, 1.092, 10.483], [2.366, 6.455, 7.142], [0.948, 1.643, 5.898], [6.846, 0.463, 12.526], [6.248, 1.069, 9.817], [7.331, 5.355, 7.012], [10.264, 7.728, 12.745], [8.602, 1.874, 5.424], [4.046, 3.529, 9.716], [1.222, 7.476, 7.687], [6.362, 3.542, 5.363], [3.753, 7.246, 6.788], [2.174, 0.802, 6.578], [5.739, 6.404, 10.965], [5.979, 4.816, 6.293], [10.334, 9.829, 8.172], [5.356, 10.391, 7.462], [4.13, 4.898, 8.89], [1.809, 9.721, 6.549], [2.59, 6.11, 11.585], [3.869, 2.613, 11.023], [3.577, 0.885, 5.757], [9.202, 0.954, 10.149], [5.779, 5.082, 11.818], [9.176, 8.874, 12.365], [8.545, 7.534, 8.143], [7.602, 5.584, 22.037], [4.198, 7.033, 18.091], [2.35, 6.703, 22.334], [2.081, 9.514, 19.684], [7.574, 2.618, 15.102], [9.352, 1.452, 22.335], [7.324, 9.406, 17.828], [7.6, 8.11, 21.845], [5.792, 0.606, 15.982], [4.1, 4.119, 23.434], [4.092, 2.863, 21.85], [5.85, 8.076, 23.796], [2.35, 1.454, 22.335], [9.01, 3.989, 19.054], [5.852, 6.702, 22.328], [4.1, 9.368, 23.432], [2.353, 5.269, 23.863], [2.347, 1.987, 19.989], [3.741, 4.638, 19.071], [0.597, 8.11, 21.847], [7.579, 8.207, 19.599], [2.407, 5.893, 18.175], [5.665, 5.645, 18.766], [5.854, 5.268, 23.857], [0.598, 2.86, 21.852], [5.847, 9.383, 19.838], [5.816, 0.217, 18.234], [5.851, 1.452, 22.333], [9.351, 2.824, 23.805], [2.348, 8.076, 23.803], [5.85, 0.016, 23.86], [2.352, 0.018, 23.861], [4.1, 0.337, 22.041], [7.6, 2.86, 21.849], [3.065, 8.816, 12.7], [0.572, 8.171, 19.754], [7.646, 2.707, 19.697], [4.239, 2.84, 19.695], [4.001, 8.438, 19.649], [4.024, 9.836, 18.106], [2.66, 5.164, 16.222], [0.6, 9.365, 23.432], [7.601, 9.364, 23.43], [9.351, 0.015, 23.862], [0.462, 2.048, 17.99], [0.942, 4.721, 18.807], [5.773, 4.623, 17.024], [6.818, 10.215, 14.394], [7.428, 6.614, 18.369], [7.601, 0.335, 22.043], [4.8, 5.483, 15.392], [5.998, 2.607, 16.294], [9.35, 8.073, 23.8], [0.356, 3.014, 19.646], [6.083, 4.027, 19.844], [7.602, 4.118, 23.43], [5.846, 1.489, 20.124], [9.35, 5.267, 23.859], [9.428, 9.102, 19.001], [0.601, 4.116, 23.436], [2.404, 6.958, 20.145], [5.85, 2.827, 23.801], [4.498, 1.993, 17.884], [0.601, 0.333, 22.042], [0.603, 5.582, 22.043], [2.349, 2.827, 23.807], [9.353, 6.701, 22.33], [4.092, 8.112, 21.847], [9.329, 1.692, 20.268], [4.1, 5.586, 22.042], [0.853, 7.222, 18.008], [9.392, 6.906, 20.21], [8.719, 4.679, 12.795], [6.691, 5.755, 14.654], [0.805, 2.71, 15.297], [1.131, 4.414, 15.169], [4.903, 3.614, 14.782], [1.624, 7.934, 11.539], [9.523, 5.873, 17.941], [0.225, 10.249, 16.898], [9.14, 9.267, 16.987], [4.056, 6.771, 14.12], [9.102, 7.623, 16.277], [2.792, 3.328, 11.968], [10.08, 5.157, 15.787], [6.61, 3.917, 13.338], [8.033, 8.643, 13.48], [2.049, 0.482, 18.072], [8.769, 6.509, 14.354], [7.307, 1.915, 17.85], [8.474, 10.388, 15.609], [5.738, 6.975, 20.279], [9.584, 1.754, 16.226]]}, "structure_after_r2SCAN": {"cell_angstrom": [10.5, 10.5, 29.0], "elements": "O O O O Si O O Si Si Si O O Si O O O O Si Si O O O O O Si Si O Si O O O O O Si Si Si O Si Si Si Si O O O O O O Si O O O O O O O O O O Si Si Si O O Si O O Si O O O Si O O O Hf O O Hf O O O Hf O O Hf O Hf Hf O O O O Hf Hf Hf O O O Hf Hf O O O O O O O Hf Hf Hf Hf O O Hf Hf O O O O Hf O O Hf Hf O Hf O Hf O O O Hf O O O O O O Hf O O O O O O O O Ti O Tb Tb O Ti O O O O Tb O Tb Tb O O O Tb", "tags": "010010111110011101101110100110101000000001110010011010100001000001101110212112121222212221121112211222222211111112221111121121121212121222221211111111111111111111111", "positions_angstrom": [[6.782, 2.084, 7.376], [8.848, 8.751, 10.679], [2.41, 1.189, 8.174], [6.141, 0.869, 5.137], [1.879, 4.677, 11.781], [6.708, 7.78, 6.405], [5.256, 7.632, 11.754], [10.23, 1.009, 11.393], [10.239, 5.03, 9.639], [4.356, 7.949, 13.096], [10.119, 2.484, 12.017], [4.824, 8.987, 5.258], [7.979, 6.825, 6.823], [5.185, 2.315, 11.877], [4.79, 6.214, 9.537], [0.956, 4.374, 10.445], [10.348, 5.186, 8.058], [2.346, 0.487, 9.641], [8.576, 7.416, 9.78], [9.706, 1.882, 7.779], [1.137, 0.704, 10.678], [5.279, 8.769, 14.141], [9.956, 6.566, 10.136], [5.014, 4.557, 7.574], [6.466, 1.439, 11.328], [10.426, 5.354, 6.443], [1.465, 5.712, 5.991], [8.925, 3.524, 11.595], [2.153, 9.36, 9.269], [2.702, 5.34, 8.269], [9.0, 4.091, 10.074], [10.083, 3.88, 5.886], [7.591, 2.585, 11.56], [9.359, 0.531, 8.613], [7.016, 2.098, 5.764], [4.957, 0.007, 5.865], [5.346, 5.989, 5.315], [6.513, 0.741, 8.233], [1.21, 9.049, 7.897], [5.143, 7.518, 5.925], [9.977, 2.309, 6.232], [7.239, 6.727, 10.282], [9.862, 10.35, 12.449], [1.094, 4.88, 13.176], [9.336, 6.486, 5.948], [7.905, 10.429, 8.252], [3.56, 1.088, 10.472], [2.366, 6.455, 7.142], [0.948, 1.643, 5.898], [6.712, 0.307, 12.403], [6.194, 1.07, 9.783], [7.331, 5.355, 7.012], [10.272, 7.73, 12.696], [8.602, 1.874, 5.424], [4.034, 3.53, 9.708], [1.222, 7.476, 7.687], [6.362, 3.542, 5.363], [3.753, 7.246, 6.788], [2.174, 0.802, 6.578], [5.739, 6.384, 10.86], [5.979, 4.816, 6.293], [10.334, 9.829, 8.172], [5.356, 10.391, 7.462], [4.13, 4.898, 8.89], [1.809, 9.721, 6.549], [2.584, 6.047, 11.358], [3.854, 2.608, 11.01], [3.577, 0.885, 5.757], [9.218, 0.953, 10.141], [5.737, 5.002, 11.599], [9.175, 8.855, 12.313], [8.545, 7.534, 8.143], [7.453, 5.475, 21.728], [4.076, 6.874, 17.749], [2.201, 6.594, 22.025], [1.972, 9.424, 19.356], [7.423, 2.552, 14.91], [9.203, 1.343, 22.026], [7.208, 9.301, 17.55], [7.451, 8.002, 21.536], [5.633, 0.504, 15.73], [3.951, 4.011, 23.125], [3.943, 2.754, 21.542], [5.702, 7.967, 23.488], [2.201, 1.346, 22.026], [8.854, 3.823, 18.686], [5.703, 6.593, 22.02], [3.95, 9.26, 23.123], [2.204, 5.16, 23.555], [2.196, 1.866, 19.694], [3.594, 4.519, 18.808], [0.448, 8.001, 21.539], [7.444, 8.095, 19.306], [2.246, 5.781, 17.945], [5.523, 5.514, 18.52], [5.704, 5.159, 23.548], [0.449, 2.752, 21.544], [5.71, 9.274, 19.554], [5.689, 0.088, 17.962], [5.702, 1.344, 22.025], [9.202, 2.716, 23.496], [2.199, 7.968, 23.494], [5.701, -0.092, 23.551], [2.202, -0.09, 23.552], [3.951, 0.229, 21.733], [7.451, 2.751, 21.541], [3.058, 8.77, 12.582], [0.452, 8.11, 19.456], [7.493, 2.591, 19.408], [4.086, 2.724, 19.416], [3.88, 8.316, 19.333], [3.928, 9.665, 17.776], [2.513, 5.048, 15.998], [0.451, 9.256, 23.124], [7.452, 9.256, 23.122], [9.202, -0.094, 23.553], [0.386, 1.996, 17.666], [0.782, 4.638, 18.609], [5.669, 4.468, 16.811], [6.701, 10.074, 14.261], [7.272, 6.5, 18.099], [7.452, 0.226, 21.734], [4.633, 5.431, 15.269], [5.812, 2.502, 16.062], [9.201, 7.965, 23.491], [0.208, 2.884, 19.349], [5.93, 3.906, 19.598], [7.453, 4.01, 23.121], [5.691, 1.372, 19.819], [9.201, 5.159, 23.55], [9.295, 9.046, 18.749], [0.452, 4.008, 23.128], [2.277, 6.865, 19.839], [5.701, 2.719, 23.493], [4.272, 1.85, 17.599], [0.452, 0.225, 21.733], [0.454, 5.474, 21.735], [2.2, 2.718, 23.498], [9.204, 6.592, 22.022], [3.943, 8.004, 21.539], [9.178, 1.575, 19.954], [3.951, 5.477, 21.734], [0.725, 7.131, 17.73], [9.252, 6.82, 19.893], [8.65, 4.638, 12.706], [6.548, 5.738, 14.515], [0.71, 2.629, 14.974], [1.011, 4.339, 14.949], [4.742, 3.586, 14.593], [1.595, 7.884, 11.439], [9.38, 5.769, 17.708], [0.135, 10.173, 16.64], [9.066, 9.21, 16.762], [3.895, 6.605, 13.885], [9.01, 7.551, 16.085], [2.768, 3.312, 11.949], [9.946, 5.018, 15.581], [6.511, 3.91, 13.234], [7.964, 8.55, 13.321], [2.011, 0.423, 17.737], [8.662, 6.454, 14.195], [7.113, 1.789, 17.586], [8.374, 10.338, 15.393], [5.578, 6.884, 19.978], [9.465, 1.727, 15.965]]}, "notes_on_the_results": {"known_limit": "Where our DFT code holds a lanthanide's 4f shell in the core, it uses pslibrary's PAW files with an added f projector. That projector was set by agreement with VASP, so a repeat in VASP isn't wholly independent. "}, "run_times": ["melt and quench of 2 cells with the learned potential PET-MAD, 64 runs (165 atoms): 2,053 to 5,616 s each on 4 vCPUs (AMD EPYC, Intel Xeon).", "r²SCAN relaxation in our DFT code, 128 runs (165 atoms): 130 to 933 s each on 16 vCPUs (AMD EPYC, Intel Xeon).", "HSE06 single point in our DFT code, 4 runs (165 atoms): 661 to 766 s each on 16 vCPUs (AMD EPYC)."]}